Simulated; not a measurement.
{"formula": "PtAs2", "space_group": "Pa-3", "property": "point defect", "of": {"defect": "S on As's site"}, "method": {"name": "HSE06 supercell at one k-point, with the atoms held where r²SCAN left them after a search in PBEsol, and corrected for its size", "program": "VASP 6.6.1, with our DFT code for the band gap and the permittivities, and pydefect 0.10.1 for the correction", "known_error": "Twenty donors' levels were 0.13 eV from measured ones on average, but the eight deeper than 0.1 eV were 0.3 off and the worst 1.2."}, "notes": ["Charges from +1 to −1 were calculated, in a supercell of 48 atoms whose images lie 10.4 Å apart. There, at one mean-value k-point, away from Γ, VASP relaxed ten defect structures with PBEsol, and then, with r²SCAN, the best at each charge that the defect held. A relaxation stops, often at its first step in the second functional, once it is predicted to gain under 4 meV more in the first or 8 meV in the second, and that gain is counted. One that runs out of steps may have up to 50 meV left. The size correction (after Kumagai and Oba) uses a static permittivity of 27.", "Only the nearest neighbours are listed, so longer bonds may be left out.", "A shallow level's depth isn't the hybrid's own, since the model takes its mass and permittivity from the study in r²SCAN."], "caution": "Some of these results are doubtful; see the notes after them.", "values": {"host_band_gap_eV": 0.61, "stable_charges": [1, 0], "further_charges_may_be_stable": true, "transition_levels": [{"charges": "+1/0", "above_valence_band_eV": 0.61, "below_conduction_band_eV": 0.0, "kind": "shallow donor"}]}, "structure": {"cell": {"a": 6.009}, "sites": [["Pt", "4a", 0, 0, 0], ["As", "8c", 0.384, 0.384, 0.384]], "relaxed_in": "r²SCAN", "starting_structure": "a measured one from the Crystallography Open Database"}, "ground_state": {"method": "r²SCAN", "program": "our DFT code", "energy_above_hull_meV_per_atom": 0, "magnetic_order": "none"}, "notes_on_the_results": {"notes": ["VASP then ran HSE06 on two of the defect's structures and on the perfect cell, with the atoms held. Those are the states that were stable in r²SCAN or might become so, and the hybrid hasn't tested any other charge. The valence-band top is the perfect cell's highest level, moved by r²SCAN's step from its k-point to the true top, and the gap of 0.6 eV is HSE06's by our DFT code. These values leave out spin–orbit coupling, which widens the ground state's gap by 0.02 eV.", "As the Fermi level rises through the gap, the defect's charge goes from +1 to 0. (+1/0) is shallow: no deeper state of its electron was found, and a hydrogen-like model with a calculated band mass of 0.18 free-electron masses binds it by under 0.01 eV. No negative state was found to be stable in the gap.", "Counting from the valence-band top, the study from r²SCAN's energies, in the same gap, has (+1/0) shallow, under 0.01 eV from the conduction-band bottom by a hydrogen-like model.", "At a charge of +1, it has 1 As at 2.36 Å and 3 Pt at 2.49 Å, where As had 1 As at 2.42 Å and 3 Pt at 2.51 Å.", "In HSE06 some of the charge is in a band at a charge of 0, so that state is left out.", "This method can miss carriers that trap themselves on low-spin Co in its oxides, so it may miss one on Pt here, and a shallow level may in truth be deep. At a charge of −1 the extra electrons spread widely from each of the search's usual starting structures that settled in PBEsol, whose conduction band lies too low. So four distorted starting structures were relaxed again at a k-point where that band lies 0.11 eV higher. None gave a settled structure with those electrons localised in the gap. A DX centre isn't ruled out.", "These further numbers aren't settled. A state at a charge of 0 isn't counted, since some of the charge is in a band. If it is counted, then by HSE06's own states, at +1 and 0, (+1/0) lies 0.25 eV inside the conduction band. The energy of so spread an electron depends on the cell. At its one k-point, the perfect crystal's lowest empty level lies 0.58 eV above the conduction-band bottom, and the electron gains up to 0.15 eV by exchange with itself.", "The remaining notes are on the crystal's structure and ground state.", "In r²SCAN, a gap as narrow as this crystal's is often half the real one, or less."]}, "run_times": {"this_property": ["Our DFT code, r²SCAN single point (12 atoms, 54 k-points): 7 s on 4 vCPUs (AMD EPYC).", "Our DFT code, HSE06 single point with band energies (12 atoms, 5×5×5 k-mesh, bands at 3 k-points): 2.0 min on 16 vCPUs (AMD EPYC).", "Our DFT code, r²SCAN single point with band energies (12 atoms, 5×5×5 k-mesh, bands at 4 k-points): 7 s on 4 vCPUs (AMD EPYC).", "Our DFT code, r²SCAN DFPT Γ-point phonons, permittivity and Born charges with their ground state (12 atoms, 5×5×5 k-mesh, further k-points of its own for the field's response): 61 s on 16 vCPUs (Intel Xeon).", "pydefect, finite-size charge corrections, 10 runs: 2 to 3 s each on 4 vCPUs (AMD EPYC), summing to 21 s.", "Its runs, timed or not, include those on the perfect crystal, and the semilocal search for the defect's structures."]}}